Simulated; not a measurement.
{"series": "Ions by the loss of acac from Cu(acac)L (L neutral), in the gas", "what_changes": "the ligand L", "about": "These values are gathered from the members' own records, and the series may have further members that aren't given here. A pair of members is compared in the methods that have both. The methods disagree on it if two put it in opposite orders, each by more than any stated margin, and it's otherwise too close to tell if one is within that margin. Signs are counted likewise. A percentage is null where the mean size is within the margin. Agreement between methods doesn't show that they're right.", "quantities": [{"quantity": "the threshold at 0 K of dissociative attachment, with the electron on what is lost, in eV"}, {"quantity": "the threshold at 0 K of dissociative ionisation, in eV", "methods_and_checks": ["A threshold is the least energy that an electron has to bring for the parts at rest, with no barrier or resonance calculated, and a negative one means that the step gives out energy. Single points in PySCF, in a triple-zeta basis with diffuse functions (quadruple zeta for CCSD(T)), on ωB97X-D3(BJ) structures, with a shared spin–orbit shift and, unless the value is vertical, zero-point energy. A member may never have been made. Each ion has the lowest form that any start reached. Other isomers weren't searched for, and may lie lower. The check that follows covers only the members that are marked as within it. On 16 measured thresholds of dissociative ionisation (of halomethanes, three hydrides and three carbonyls), ωB97M-V is off by a mean of 0.25 eV (2.1%), which passes the limit of 3% that was set beforehand, as do its trends."], "members": [{"member": "e⁻ + Cu(acac)(C2H4) → Cu(C2H4)⁺ + acac + 2 e⁻ (L = C2H4, ethylene)", "ωB97M-V": 10.49, "PBE0-D3(BJ)": 10.59, "r²SCAN-D4": 11.11, "B2GP-PLYP-D3(BJ)": 10.89}, {"member": "e⁻ + Cu(acac)(C2Me2) → Cu(C2Me2)⁺ + acac + 2 e⁻ (L = C2Me2, 2-butyne)", "ωB97M-V": 10.13, "PBE0-D3(BJ)": 10.19, "r²SCAN-D4": 10.66, "B2GP-PLYP-D3(BJ)": 10.51}, {"member": "e⁻ + Cu(acac)(CO) → Cu(CO)⁺ + acac + 2 e⁻ (L = CO, carbonyl)", "ωB97M-V": 10.92, "PBE0-D3(BJ)": 11.08, "r²SCAN-D4": 11.67, "B2GP-PLYP-D3(BJ)": 11.37}, {"member": "e⁻ + Cu(acac)(N2) → Cu(N2)⁺ (rearranged) + acac + 2 e⁻ (L = N2, dinitrogen)", "note": "Cu(N2)⁺ has 1 new Cu–N contact at a bonding distance (1.96 Å). So this value isn't comparable with an intact ion's.", "ωB97M-V": 10.74, "PBE0-D3(BJ)": 10.94, "r²SCAN-D4": 11.54, "B2GP-PLYP-D3(BJ)": 11.12}, {"member": "e⁻ + Cu(acac)(CNMe) → Cu(CNMe)⁺ + acac + 2 e⁻ (L = CNMe, methyl isocyanide)", "ωB97M-V": 9.76, "PBE0-D3(BJ)": 9.86, "r²SCAN-D4": 10.36, "B2GP-PLYP-D3(BJ)": 10.1}, {"member": "e⁻ + Cu(acac)(PF3) → Cu(PF3)⁺ + acac + 2 e⁻ (L = PF3, trifluorophosphine)", "ωB97M-V": 10.83, "PBE0-D3(BJ)": 10.88, "r²SCAN-D4": 11.35, "B2GP-PLYP-D3(BJ)": 11.2}, {"member": "e⁻ + Cu(acac)(PH3) → Cu(PH3)⁺ + acac + 2 e⁻ (L = PH3, phosphine)", "ωB97M-V": 10.02, "PBE0-D3(BJ)": 10.05, "r²SCAN-D4": 10.49, "B2GP-PLYP-D3(BJ)": 10.32}, {"member": "e⁻ + Cu(acac)(PMe3) → Cu(PMe3)⁺ + acac + 2 e⁻ (L = PMe3, trimethylphosphine)", "ωB97M-V": 9.38, "PBE0-D3(BJ)": 9.34, "r²SCAN-D4": 9.71, "B2GP-PLYP-D3(BJ)": 9.66}, {"member": "e⁻ + Cu(acac)(NH3) → Cu(NH3)⁺ + acac + 2 e⁻ (L = NH3, ammine)", "ωB97M-V": 9.73, "PBE0-D3(BJ)": 9.77, "r²SCAN-D4": 10.15, "B2GP-PLYP-D3(BJ)": 10.0}, {"member": "e⁻ + Cu(acac)(NMe3) → Cu(NMe3)⁺ + acac + 2 e⁻ (L = NMe3, trimethylamine)", "ωB97M-V": 9.56, "PBE0-D3(BJ)": 9.55, "r²SCAN-D4": 9.89, "B2GP-PLYP-D3(BJ)": 9.78}, {"member": "e⁻ + Cu(acac)(py) → Cu(py)⁺ + acac + 2 e⁻ (L = py, pyridine)", "ωB97M-V": 9.45, "PBE0-D3(BJ)": 9.48, "r²SCAN-D4": 9.86, "B2GP-PLYP-D3(BJ)": 9.7}, {"member": "e⁻ + Cu(acac)(NCMe) → Cu(NCMe)⁺ + acac + 2 e⁻ (L = NCMe, acetonitrile)", "ωB97M-V": 9.54, "PBE0-D3(BJ)": 9.66, "r²SCAN-D4": 10.13, "B2GP-PLYP-D3(BJ)": 9.86}, {"member": "e⁻ + Cu(acac)(OH2) → Cu(OH2)⁺ + acac + 2 e⁻ (L = OH2, aqua)", "ωB97M-V": 10.03, "PBE0-D3(BJ)": 10.09, "r²SCAN-D4": 10.52, "B2GP-PLYP-D3(BJ)": 10.26}, {"member": "e⁻ + Cu(acac)(SMe2) → Cu(SMe2)⁺ + acac + 2 e⁻ (L = SMe2, dimethyl sulfide)", "ωB97M-V": 9.7, "PBE0-D3(BJ)": 9.71, "r²SCAN-D4": 10.09, "B2GP-PLYP-D3(BJ)": 9.97}], "agreement": {"margin": 0.05, "all methods": {"on_each_member's_sign": {"agree": 14, "disagree": 0}, "on_each_pair's_order": {"agree": 82, "disagree": 1, "too_close_to_tell": 8}}, "PBE0-D3(BJ) against ωB97M-V": {"on_each_member's_sign": {"agree": 14, "disagree": 0}, "on_each_pair's_order": {"agree": 85, "disagree": 1, "too_close_to_tell": 5}, "mean_difference": 0.065, "mean_absolute_difference_as_percent_of_the_mean_size": 0.7, "mean_absolute_difference_in_changes_between_members_as_percent_of_their_mean_size": 12.3}, "r²SCAN-D4 against ωB97M-V": {"on_each_member's_sign": {"agree": 14, "disagree": 0}, "on_each_pair's_order": {"agree": 83, "disagree": 1, "too_close_to_tell": 7}, "mean_difference": 0.518, "mean_absolute_difference_as_percent_of_the_mean_size": 5.2, "mean_absolute_difference_in_changes_between_members_as_percent_of_their_mean_size": 27.2}, "B2GP-PLYP-D3(BJ) against ωB97M-V": {"on_each_member's_sign": {"agree": 14, "disagree": 0}, "on_each_pair's_order": {"agree": 86, "disagree": 0, "too_close_to_tell": 5}, "mean_difference": 0.319, "mean_absolute_difference_as_percent_of_the_mean_size": 3.2, "mean_absolute_difference_in_changes_between_members_as_percent_of_their_mean_size": 13.4}}}, {"quantity": "the threshold at 0 K of dissociative attachment, with the electron on what remains, in eV"}]}